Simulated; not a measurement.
{"formula": "InGa7N8", "space_group": "Cm", "property": "point defect", "of": {"defect": "Ga on In's site"}, "method": {"name": "r²SCAN supercell at one k-point, searched from several starting structures in PBEsol, corrected for its size, and set against HSE06's band edges", "program": "VASP 6.6.1, with our DFT code for the band edges and the permittivity, and pydefect 0.10.1 for the correction", "known_error": "This sort of defect wasn't checked systematically, but donors' levels deeper than 0.1 eV were 0.4 eV from measured ones on average, and anion vacancies' 0.6 eV; formation energies were 0.5 eV off for Schottky and Frenkel pairs, nearly all in halides, and a like calculation of neutral oxygen vacancies was 0.8 eV off."}, "notes": ["Charges from +2 to −2 were calculated, in a supercell of 64 atoms whose images lie 10.0 Å apart. There, at one mean-value k-point, away from Γ, VASP relaxed 13 defect structures with PBEsol, and then, with r²SCAN, the best at each charge that the defect held. A relaxation stops, often at its first step in the second functional, once it is predicted to gain under 4 meV more in the first or 8 meV in the second, and that gain is counted. One that runs out of steps may have up to 50 meV left. The size correction (after Kumagai and Oba) uses a static permittivity of 10.0 to 11.0 by axis.", "An electron that might trap itself beside it wasn't sought. Only the nearest neighbours are listed, so longer bonds may be left out. HSE06 often makes so wide a gap too narrow, by a few tenths of an eV or, in the widest, by over 2 eV, so levels may lie further from one edge or both than is given, and one just inside the true gap may be missed. The edges' error also passes into the formation energies of charged states, and of those with a shallow or localised carrier.", "The remaining notes are on the crystal's structure and ground state.", "The gap in r²SCAN is typically 20 to 30% too narrow, by our tests."], "caution": "Some of these results are doubtful; see the notes after them.", "values": {"host_band_gap_eV": 2.69, "stable_charges": [0], "transition_levels": [], "formation_energy_with_fermi_level_at_valence_band_top_eV": {"0": -0.55}, "formation_energy_with_fermi_level_in_mid_gap_eV": -0.55, "growth_for_these_energies": {"chemical_potentials_from_elements_at_0_K_eV": {"Ga": -1.11, "In": 0.0}, "in_equilibrium_with": ["the phases into which the crystal would decompose, in its place", "elemental In", "solid GaN from the Materials Project"]}}, "structure": {"cell": {"a": 10.509, "b": 6.455, "c": 7.669, "beta": 133.15}, "sites": [["In", "2a", 0, 0, 0], ["Ga", "2a", 0.0865, 0, 0.6668], ["Ga", "2a", 0.501, 0, 0.0054], ["Ga", "2a", 0.578, 0, 0.6665], ["Ga", "4b", 0.2498, 0.2524, 0.5026], ["Ga", "4b", 0.3363, 0.2496, 0.1729], ["N", "2a", 0.2018, 0, 0.0009], ["N", "2a", 0.2747, 0, 0.6686], ["N", "2a", 0.69, 0, 0.0039], ["N", "2a", 0.7544, 0, 0.6489], ["N", "4b", 0.0246, 0.2636, 0.1807], ["N", "4b", 0.4376, 0.2522, 0.5038]], "relaxed_in": "r²SCAN", "starting_structure": "an ordered model of a disordered alloy, made by putting other elements into a structure from the Materials Project or the Crystallography Open Database and relaxing it with the learned potential PET-OMat"}, "ground_state": {"method": "r²SCAN", "program": "our DFT code", "energy_above_hull_meV_per_atom": 30, "magnetic_order": "none"}, "notes_on_the_results": {"notes": ["Its formation energy is below zero at every Fermi level, so either the crystal takes up this defect in bulk, or a competing phase that would limit it isn't listed.", "Aligned by the mean electrostatic potential, HSE06's valence-band top lies 0.55 eV below r²SCAN's, and its conduction-band bottom 0.28 eV above r²SCAN's, whose gap is 1.87 eV with the supercell's settings. Unless it is said below, a deep level stays put while those edges move, so its depth changes by that edge's shift.", "The defect is neutral at every Fermi level, with no level in the gap.", "At a charge of 0, it has 4 N at 1.95 Å, where In had 4 N at 2.10 Å.", "By these energies the crystal can't form from N₂ at 1000 K and 1 bar (−1.03 eV for N), so, of the growths that its competing phases allow, the one that needs the least of that gas is taken, whether or not it is the best. These energies put the crystal 30 meV per atom above its competing phases of other formulas, which is within the functional's error, so it is taken as level with them, which narrows the chemical potentials' range or fixes them."]}, "run_times": {"this_property": ["Our DFT code, r²SCAN single point (16 atoms, 45 k-points): 10 s on 4 vCPUs (AMD EPYC).", "Our DFT code, HSE06 single point (16 atoms, 45 k-points): 62 s on 16 vCPUs (AMD EPYC).", "Our DFT code, r²SCAN single point with band energies (16 atoms, 100 k-points, bands at 4 k-points): 15 s on 4 vCPUs (AMD EPYC).", "Our DFT code, r²SCAN DFPT Γ-point phonons, permittivity and Born charges with their ground state (16 atoms, 96 k-points, 336-point k-mesh for the density and further k-points of its own for the field's response): 2.1 min on 16 vCPUs (AMD EPYC).", "pydefect, finite-size charge corrections, 12 runs: 2 s each on 4 vCPUs (Intel Xeon), summing to 24 s.", "Its runs, timed or not, include those on the perfect crystal, and any on an element, but not those behind its hull of competing phases."]}}